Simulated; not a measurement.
{"formula": "Zr3Au4Zn2", "space_group": "C2/m", "property": "Bader charges", "method": {"name": "r²SCAN, with Bader's analysis of the density", "program": "our DFT code", "known_error": "In our tests on over 100 crystals, our DFT code's and VASP's mean charges of an element differed by 0.01 e in the median, and by about 0.3 e at most, in perchlorates, where our DFT code's match a calculation with all the electrons."}, "notes": ["Sites are numbered by element in the order of the structure's list, and are given only where an element's atoms differ by 0.05 e or more.", "A Bader charge is not an oxidation state: in a salt it's usually smaller, and in an alloy it also counts how the atoms share the space.", "Our own script averages the atoms' charges, and gives any maximum of the density on a bond between two like atoms of a non-metal or metalloid to those atoms.", "Electrons between the atoms, as in an electride, count as an atom's unless the density has a maximum there.", "The values leave out spin–orbit coupling."], "caution": "The crystal's structure or ground state is in some doubt; see the notes after the results.", "values": {"mean_charges_e": {"Zr": 1.44, "Au": -1.12, "Zn": 0.08}, "charges_of_unlike_sites_e": {"Au1": -1.18, "Au2": -1.06}, "mean_basin_volumes_Å3": {"Zr": 14.5, "Au": 22.3, "Zn": 13.7}}, "structure": {"cell": {"a": 9.898, "b": 4.615, "c": 8.489, "beta": 124.25}, "sites": [["Zr", "2a", 0, 0, 0], ["Zr", "4i", 0.3354, 0, 0.3315], ["Au", "4i", 0.0639, 0, 0.3899], ["Au", "4i", 0.2874, 0, 0.9425], ["Zn", "4i", 0.3875, 0, 0.7176]], "relaxed_in": "r²SCAN", "starting_structure": "a calculated one from the Alexandria database"}, "ground_state": {"method": "r²SCAN", "program": "our DFT code", "energy_above_hull_meV_per_atom": 0, "magnetic_order": "ferrimagnetic", "kind_of_order_is_decided_in_this_method": false}, "notes_on_the_results": {"notes": ["The remaining notes are on the crystal's structure and ground state.", "The magnetic order is undecided, since the lowest states are too close to rank with confidence. DFT often gives a metal weak moments that the real one lacks, so this one's may not be real."]}, "run_times": {"this_property": ["Our DFT code, r²SCAN single point with Bader charges (9 atoms, 576 k-points, spin-polarised): 66 s on 16 vCPUs (AMD EPYC)."]}}